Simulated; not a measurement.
{"formula": "Ce2Th2Te7", "space_group": "Cm", "property": "a calculation that gave no result", "of": {"calculation": "the analysis of the shells"}, "method": {"name": "the analysis of the shells, for the crystal as relaxed in r²SCAN+rVV10", "program": "dft"}, "notes": ["The remaining notes are on the crystal's structure and ground state.", "r²SCAN leaves the 4f electron of trivalent Ce at the Fermi level, which can make an insulator a metal. A partly filled 4f shell has several states in r²SCAN, and a calculation can end in one that is up to 0.1 eV per atom above the lowest.", "r²SCAN+rVV10 can give a metal moments that are too large, or that the real one lacks, and can choose the wrong order."], "caution": "The crystal's structure or ground state is in some doubt; see the notes after the results.", "structure": {"cell": {"a": 18.759, "b": 4.479, "c": 9.913, "beta": 120.29}, "sites": [["Ce", "2a", 0, 0, 0], ["Ce", "2a", 0.4729, 0, 0.4631], ["Th", "2a", 0.2323, 0, 0.4687], ["Th", "2a", 0.73, 0, 0.9177], ["Te", "2a", 0.1236, 0, 0.6377], ["Te", "2a", 0.2191, 0, 0.1378], ["Te", "2a", 0.3401, 0, 0.8531], ["Te", "2a", 0.5443, 0, 0.8338], ["Te", "2a", 0.5944, 0, 0.2927], ["Te", "2a", 0.8642, 0, 0.5472], ["Te", "2a", 0.9099, 0, 0.2057]], "relaxed_in": "r²SCAN+rVV10", "starting_structure": "a calculated one from the Alexandria database"}, "ground_state": {"method": "r²SCAN+rVV10", "program": "dft", "energy_above_hull_meV_per_atom": 13, "magnetic_order": "ferrimagnetic", "kind_of_order_is_decided_in_this_method": false}, "notes_on_the_results": {"notes": ["The DFT code has no result, since this run didn't finish.", "The remaining notes are on the crystal's structure and ground state.", "The crystal's relaxation began in space group Imm2 with 11 atoms in the primitive cell, and didn't keep that symmetry.", "The magnetic order is undecided, since the lowest states are too close to rank with confidence. Its opposed Ce moments are equal, as in an antiferromagnet, and it counts as ferrimagnetic only because no symmetry relates their sites.", "The ground state's bands, in r²SCAN+rVV10, touch or overlap only slightly, and that functional can close a real gap."]}, "run_times": {"this_calculation": ["r²SCAN+rVV10 single point with density of states, with its SCF unconverged (22 atoms, 100 k-points, 8×8×8 k-mesh for the density of states, spin-polarised): 47 min on 16 vCPUs (Intel Xeon).", "r²SCAN+rVV10 single point with density of states, with its SCF unconverged, 2 runs (22 atoms, 7×7×7 k-mesh, 8×8×8 k-mesh for the density of states, spin-polarised): 85 min to 2.2 h each on 32 vCPUs (Intel Xeon).", "r²SCAN+rVV10 single point with density of states (22 atoms, 100 k-points, 8×8×8 k-mesh for the density of states, spin-polarised): 75 min on 32 vCPUs (Intel Xeon).", "r²SCAN+rVV10 single point with density of states, out of memory (22 atoms, 7×7×7 k-mesh, 8×8×8 k-mesh for the density of states, spin-polarised): 4 s on 32 vCPUs (Intel Xeon).", "Together these used 169 vCPU-hours."]}}